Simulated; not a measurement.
{"formula": "MoO3", "space_group": "P-1", "property": "dielectric response", "method": {"name": "r²SCAN perturbation theory, at 0 K", "program": "dft"}, "notes": ["The indices and the reflectance, at normal incidence, hold well below the gap and above the vibrations, and the polarisability is by Clausius and Mossotti's relation. A single permittivity is a mean over directions, and the single index and the reflectance follow from the mean electronic permittivity. The principal indices are listed lowest first, and the birefringence is their spread.", "Tensors have x along a and y in the plane of a and b, and a Born tensor is that of the atom at its site's listed position, with a row for each direction of the field. An element's sites are numbered in the structure's order.", "The listed frequencies are harmonic, at Γ and transverse, with each degenerate set given once. Stability away from Γ wasn't calculated.", "The remaining notes are on the crystal's structure and ground state.", "The gap in r²SCAN is typically 20 to 30% too narrow, by our tests."], "caution": "Some of these results are doubtful; see the notes after them.", "values": {"static_permittivity": 27.6, "electronic_permittivity": 5.4, "ionic_permittivity": 22.2, "refractive_index": 2.32, "principal_refractive_indices": [2.129, 2.287, 2.538], "birefringence": 0.41, "reflectance_below_the_gap": 0.159, "electronic_polarisability_Å3_per_formula_unit": 7.59, "static_permittivity_tensor": [[60.1, 1.7, 0.41], [1.7, 14.4, 0.21], [0.41, 0.21, 8.33]], "electronic_permittivity_tensor": [[6.44, 0.06, 0.04], [0.06, 5.23, 0.05], [0.04, 0.05, 4.53]], "born_charges_e": [{"site": "Mo1", "mean": 7.48, "tensor": [[9.27, -1.53, 1.02], [0.63, 7.18, -1.28], [-0.53, 0.26, 6.01]]}, {"site": "Mo2", "mean": 7.55, "tensor": [[9.54, -0.27, 0.87], [0.71, 7.11, 0.36], [-0.5, 0.78, 5.99]]}, {"site": "Mo3", "mean": 7.57, "tensor": [[9.51, 0.45, -0.86], [-0.57, 7.11, 1.46], [0.6, -0.1, 6.08]]}, {"site": "Mo4", "mean": 7.44, "tensor": [[9.27, 1.67, -0.79], [-0.45, 7.18, -0.19], [0.71, -0.61, 5.88]]}, {"site": "O1", "mean": -3.05, "tensor": [[-7.06, -1.08, -1.06], [-0.53, -1.14, -0.17], [-0.6, -0.19, -0.94]]}, {"site": "O2", "mean": -3.05, "tensor": [[-7.16, -0.86, 0.98], [-0.56, -1.07, 0.18], [0.59, 0.17, -0.92]]}, {"site": "O3", "mean": -2.03, "tensor": [[-1.1, 0.05, 0.23], [-0.02, -0.76, 0.46], [0.36, -0.03, -4.24]]}, {"site": "O4", "mean": -2.07, "tensor": [[-1.09, -0.07, -0.24], [-0.05, -0.8, -0.68], [-0.36, -0.14, -4.31]]}, {"site": "O5", "mean": -2.38, "tensor": [[-1.15, -0.49, 0.18], [-0.01, -5.2, 0.66], [0.02, 0.42, -0.79]]}, {"site": "O6", "mean": -2.45, "tensor": [[-1.23, 0.38, 0.15], [0.15, -5.19, -0.99], [0.04, -0.47, -0.94]]}, {"site": "O7", "mean": -2.42, "tensor": [[-1.13, 0.22, -0.1], [-0.18, -5.22, 0.97], [0.03, 0.48, -0.91]]}, {"site": "O8", "mean": -2.41, "tensor": [[-1.26, -0.64, -0.11], [-0.37, -5.16, -0.66], [-0.03, -0.41, -0.8]]}, {"site": "O9", "mean": -2.06, "tensor": [[-1.07, 0.1, 0.03], [0.06, -0.95, -0.77], [0.21, -0.48, -4.17]]}, {"site": "O10", "mean": -2.02, "tensor": [[-1.11, 0.06, -0.31], [0.12, -0.88, 0.58], [-0.5, 0.3, -4.08]]}, {"site": "O11", "mean": -3.07, "tensor": [[-7.2, 0.91, -0.96], [0.55, -1.06, 0.14], [-0.58, 0.19, -0.94]]}, {"site": "O12", "mean": -3.03, "tensor": [[-7.01, 1.11, 0.98], [0.51, -1.16, -0.07], [0.55, -0.15, -0.92]]}], "infrared_active_frequencies_cm-1": [76, 82, 98, 122, 164, 181, 190, 196, 216, 225, 230, 237, 253, 257, 265, 272, 281, 286, 298, 304, 317, 331, 341, 349, 354, 361, 363, 381, 392, 411, 436, 440, 457, 574, 583, 730, 749, 783, 836, 838, 892, 944, 998, 1003, 1012], "permittivity_that_each_adds": [0.41, 0.0, 0.38, 0.73, 0.82, 2.74, 3.41, 6.29, 0.07, 0.1, 0.06, 0.2, 0.11, 0.06, 0.21, 0.35, 0.62, 0.05, 0.11, 0.2, 0.03, 0.25, 0.17, 0.09, 0.02, 0.28, 0.19, 0.03, 0.12, 0.02, 0.14, 0.07, 0.03, 0.09, 2.0, 1.03, 0.04, 0.09, 0.52, 0.07, 0.0, 0.0, 0.0, 0.0, 0.0], "other_optical_frequencies_cm-1": [63, 76, 85, 92, 102, 107, 118, 124, 167, 171, 181, 190, 193, 213, 226, 234, 250, 259, 267, 275, 289, 299, 312, 327, 333, 334, 352, 362, 368, 395, 399, 412, 420, 437, 463, 477, 552, 569, 724, 745, 764, 834, 837, 854, 908, 979, 1007, 1028], "highest_polar_longitudinal_frequency_cm-1": 1012}, "measured": ["Measured on MoO3 (Pnma): electronic permittivity 5.7.", "Measured on MoO3 (Pnma): electronic permittivity 5.31.", "Measured on MoO3 (orthorhombic alpha, Pnma): highest zone-centre phonon 994 cm⁻¹ (powder, micro-Raman).", "Measured on MoO3 (Pnma): highest zone-centre phonon 1004 cm⁻¹ (298 K, b_u Mo-O stretch, infrared).", "Measured on MoO3 (α, orthorhombic, Pnma): highest zone-centre phonon 995 cm⁻¹ (powder, Raman-active modes only, Raman scattering).", "Measured on MoO3 (Pnma): refractive index 2.3.", "Measured on MoO3 (Pnma): static permittivity 17 (at 1 kHz).", "Measured on MoO3 (Pnma): static permittivity 18 (298 K, at 1-40 kHz)."], "structure": {"cell": {"a": 7.243, "b": 7.555, "c": 7.821, "alpha": 88.72, "beta": 88.91, "gamma": 88.82}, "sites": [["Mo", "2i", 0.2589, 0.0384, 0.288], ["Mo", "2i", 0.2493, 0.5331, 0.7085], ["Mo", "2i", 0.2508, 0.5419, 0.2129], ["Mo", "2i", 0.241, 0.0296, 0.7925], ["O", "2i", 0.0009, 0.9649, 0.7881], ["O", "2i", 0.0023, 0.4635, 0.2842], ["O", "2i", 0.2072, 0.0506, 0.5031], ["O", "2i", 0.2109, 0.5518, 0.9967], ["O", "2i", 0.2141, 0.2599, 0.7871], ["O", "2i", 0.2102, 0.7604, 0.2763], ["O", "2i", 0.2872, 0.2598, 0.224], ["O", "2i", 0.2891, 0.7605, 0.7133], ["O", "2i", 0.2889, 0.4838, 0.4968], ["O", "2i", 0.2917, 0.9825, 0.0032], ["O", "2i", 0.4975, 0.4634, 0.7884], ["O", "2i", 0.4993, 0.9641, 0.2924]], "relaxed_in": "r²SCAN", "starting_structure": "a guess, made by putting other elements into another crystal's structure, and relaxing or resizing it with learned potentials"}, "ground_state": {"method": "r²SCAN", "program": "dft", "energy_above_hull_meV_per_atom": 0, "magnetic_order": "none"}, "notes_on_the_results": {"notes": ["The k-mesh may be coarse for the vibrations. It wasn't refined further, since a small error in their forces would change the static permittivity by under 4%.", "Of the 22.2 that the ions add to the mean permittivity, 6.29 comes from the vibration at 196 cm⁻¹ (kinetic energy 54% O and 46% Mo), 3.41 from that at 190 cm⁻¹ (56% O and 44% Mo) and 2.74 from that at 181 cm⁻¹ (65% Mo and 35% O). The lowest vibration that adds 0.1 or more is at 76 cm⁻¹ (76% O and 24% Mo), and adds 0.41. The polar vibrations' mean frequency, weighted by what each adds and taken over inverse squares, is 195 cm⁻¹.", "The lowest optical vibration's kinetic energy is 62% O and 38% Mo, and the highest one's 97% O.", "The structure's symmetry forbids piezoelectricity."], "on_the_method": {"known_error": "In our tests against measurements, in r²SCAN, electronic permittivities over 5, in transition metals' compounds, were typically 16% too high (12 crystals), and static ones from 20 to 40 were 16% off (20, mostly measured at room temperature)."}}, "run_times": {"this_property": ["r²SCAN DFPT Γ-point phonons, permittivity and Born charges with their ground state (32 atoms, 36 k-points, further k-points of its own for the field's response): 1.7 min on 16 vCPUs (AMD EPYC)."]}}